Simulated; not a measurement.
{"formula": "SrCrVO5", "space_group": "C2/c", "property": "magnetocrystalline anisotropy and orbital moments", "method": {"name": "r²SCAN with spin–orbit coupling, in the projected form, by second variation, without the spins' canting", "program": "dft", "known_error": "On insulators with first-row d³ or high-spin d⁵ ions in our tests, it missed the measured anisotropy by up to 0.35 meV per magnetic atom. On eight of those in the DFT code, second variation missed by up to 0.13 meV, which was half of that crystal's measured value, and gave the wrong sign for one with a tiny anisotropy. r²SCAN has no unique form for spins that can tilt. On 60 random magnets with small cells, in the DFT code but with older PAW data and coarser k-meshes, the spin–orbit part in its multicollinear form, which we trust less, differed from the projected form's by a median of 21%, and had the other sign for 6."}, "notes": ["These values belong to the calculated collinear order, which may well not be the real one, and another order would have others.", "Spin–orbit coupling is added to the collinear state by second variation. In r²SCAN the spin moments within atomic spheres are Cr ±2.21 μB. This calculation leaves out the U, so its moments and gap differ from the ground state's. Without spin–orbit coupling, and on a rough k-mesh, the gap is about 0.6 eV.", "The anisotropy is for 0 K, and includes the dipolar energy. We haven't tested the orbital moments against measurements.", "The remaining notes are on the crystal's structure and ground state.", "In our tests on oxides, the gap in r²SCAN with a U missed measured ones by 0.5 eV on average, and was about as often too wide as too narrow.", "r²SCAN+U can choose the wrong magnetic order, or give one to a crystal that really has none."], "caution": "Some of these results are doubtful; see the notes after them.", "structure": {"cell": {"a": 6.864, "b": 9.081, "c": 7.202, "beta": 113.58}, "sites": [["Sr", "4e", 0, 0.3234, 0.25], ["Cr", "4a", 0, 0, 0], ["V", "4e", 0, 0.6861, 0.25], ["O", "4e", 0, 0.0634, 0.25], ["O", "8f", 0.0989, 0.2064, 0.61], ["O", "8f", 0.1901, 0.4283, 0.9108]], "relaxed_in": "r²SCAN+U (U = 1 eV on Cr and 1 eV on V)", "starting_structure": "a calculated one from the Alexandria database"}, "values": {"anisotropy_constant_MJ_per_m3": 0.032, "anisotropy_energy_meV_per_magnetic_atom": 0.02, "easy_axis": "[1 0 0.20]", "hard_axis": "[0.22 0 1]", "direction_is_clear_of_the_known_error": false, "orbital_moments_μB": {"spins along [1 0 0.20]": {"Cr": -0.027}, "spins along b": {"Cr": -0.027}}}, "ground_state": {"method": "r²SCAN+U", "program": "dft", "energy_above_hull_meV_per_atom": 76, "magnetic_order": "antiferromagnetic"}, "notes_on_the_results": {"notes": ["In the calculated order, spins are opposed in all of the Cr–Cr pairs at 3.60 Å. The real crystal's pattern can be another.", "The easiest direction comes out as [1 0 0.20]. Spins along b cost 0.0205 meV per magnetic atom more, and along [0.22 0 1], the hardest, 0.0626. The barrier between the first two is K = 0.0319 MJ/m³, to within about 0.0001 from the k-points and their smearing. K is less than semilocal functionals usually miss by in an insulator, so which direction is easier isn't settled.", "In meV per magnetic atom, the energy along b less that along [1 0 0.20] is made of +0.0234 from spin–orbit coupling in second variation and −0.0030 from the dipolar fields between the atoms (without a sample's shape). Half the change in each element's spin–orbit energy is Sr +0.0016, Cr +0.0201, V +0.0002, O +0.0013. That splits what two elements cause together equally between them, and would add up to the first part if second order were exact.", "Orbital moments are means over a site's atoms, projected on orthogonalised (Löwdin) atomic orbitals, in second variation, and positive where parallel to the atom's spin.", "The dipolar part is summed over the spin density of the run without spin–orbit coupling. It leaves out each atom's field on itself, taking an atom to be all the points that lie nearest to it. With touching spheres as the atoms, it would be −0.0018 meV per magnetic atom, in place of −0.0030.", "In its projected form, r²SCAN sees the spin density only along the direction that is being tested, so a tilt of the spins away from that direction has no exchange field. Symmetry lets the spins cant when they lie along some of these directions. The projected form leaves out the energy of that canting, which can exceed the whole anisotropy, and reverse its sign. Second variation in the multicollinear form, which includes canting but can also give an ion a false anisotropy, above all one of spin ½, would make the whole energy along b less that along [1 0 0.20] −0.0061 meV per magnetic atom, in place of +0.0205, and b the easiest direction.", "The finest k-mesh has 672 points, with a smearing of 0.05 eV. The directions are compared by their free energies at that smearing. The PAW data and the cutoff, of 594 eV, are the defaults of the DFT code."]}, "run_times": {"this_property": ["r²SCAN single point (16 atoms, 84 k-points, spin-polarised): 91 s on 4 vCPUs (Intel Xeon).", "NumPy and SciPy, dipolar sum over the spin density: 21 s on 4 vCPUs (Intel Xeon).", "r²SCAN single point with force-theorem magnetic anisotropy, continued from the converged state, 2 runs (16 atoms, 84 k-points, 672-point k-mesh for the non-self-consistent bands, spin-polarised): 17 to 19 min each on 4 vCPUs (Intel Xeon).", "Together these used 2.5 vCPU-hours."]}}